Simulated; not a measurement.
{"formula": "MgCd2ZnO4", "space_group": "Imma", "property": "refractive index and optical absorption", "method": {"name": "r²SCAN by independent particles, moved to HSE06's gap, without excitons, local fields, phonons or spin–orbit coupling", "program": "dft", "known_error": "In our tests on 54 crystals with direct gaps over 1.2 eV, it missed the refractive index measured below the gap by 3% on average, while Abbe numbers were about a quarter too high, and absorption near the edge was often only half the measured."}, "notes": ["The onsets share the error of HSE06's gap. In our tests on 31 oxides and halides of Zn, Cd, Ga, In, Ge, Sn or Sb, HSE06's gap was nearly always narrower than the measured one, by 0.55 eV on average.", "The remaining notes are on the crystal's structure and ground state.", "The gap of an oxide of Zn, Cd, In or tetravalent Sn in r²SCAN is often half the real one."], "caution": "Some of these results are doubtful; see the notes after them.", "values": {"refractive_index_at_long_wavelengths": 2.09, "electronic_permittivity": 4.36, "refractive_index_at_589_nm": 2.17, "refractive_index_at_589_nm_by_polarisation": {"along a": 2.16, "along b": 2.17, "along c": 2.17}, "birefringence_at_long_wavelengths": 0.012, "birefringence_at_589_nm": 0.013, "abbe_number": null, "onset_of_direct_absorption_at_1_per_μm_eV": 3.23, "onset_above_band_gap_eV": 1.3, "onset_of_direct_absorption_at_10_per_μm_eV": 3.7, "direct_absorption_at_589_nm_per_μm": 0.016, "efficiency_of_an_ideal_solar_cell_0.5_μm_thick_by_direct_absorption_percent": 3.0}, "structure": {"cell": {"a": 6.327, "b": 6.345, "c": 8.975}, "sites": [["Mg", "4c", 0.25, 0.25, 0.25], ["Cd", "4a", 0, 0, 0], ["Cd", "4d", 0.25, 0.25, 0.75], ["Zn", "4b", 0, 0, 0.5], ["O", "8h", 0, 0.0206, 0.2577], ["O", "8i", 0.2314, 0.25, 0.4894]], "relaxed_in": "r²SCAN", "starting_structure": "a calculated one from the Alexandria database"}, "ground_state": {"method": "r²SCAN", "program": "dft", "energy_above_hull_meV_per_atom": 77, "magnetic_order": "none"}, "notes_on_the_results": {"notes": ["Every transition is moved up by 0.94 eV, which makes the least direct gap 1.92 eV, as in HSE06. That is also its band gap.", "The transition across r²SCAN's least direct gap, at Γ, is forbidden or nearly so: its Kane energy 2|p|²/m is under 0.01 eV. The first transition at that point whose mean Kane energy is 1 eV or more lies 1.34 eV higher.", "Direct absorption that is under 1 per μm, but can still matter in a thick piece, begins at the least direct gap of 1.92 eV.", "The polarisations' onsets lie close together: their spread, from where one reaches 1 per μm to where all do, is 0.07 eV.", "Up to 9 eV, the mean ε₂, smoothed, has peaks of 4.1 at 5.8 eV, 3.1 at 6.8 eV and 3.6 at 8.5 eV.", "Light of 589 nm lies above the direct gap, so the index there is the real part of a complex one, which we haven't tested and which can change fast with the wavelength. The mean index rises by 0.0690 from 656 to 486 nm, for an Abbe number of 16.9, which doesn't count, since the crystal absorbs at or near those wavelengths.", "Sunlight (AM1.5G) offers 16.3 mA/cm² above the band gap of 1.92 eV, of which a film 500 nm thick on a mirror, with no reflection at its front, absorbs 2.1. With only the radiative loss of a perfect absorber with that gap, a film's efficiency would be 3.0%."]}, "run_times": {"this_property": ["HSE06 single point with band energies, 2 runs (16 atoms, 75 k-points): 19 s (bands at 1 k-point) and 36 s (bands at 4 k-points) on 16 vCPUs (AMD EPYC).", "r²SCAN single point with independent-particle optics, 2 runs (16 atoms, 192 k-points): 20 s (1 k-point for the optics, 21 empty bands) and 5.2 min (43 empty bands) on 4 vCPUs (AMD EPYC).", "Together these used 37 vCPU-minutes."]}}